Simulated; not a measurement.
{"formula": "TlBiTe2", "space_group": "R-3m", "property": "the band gap in LAK, TASK, mTASK or HLE17, semilocal stand-ins for a hybrid", "method": {"name": "a meta-GGA made for gaps, starting from the crystal as relaxed in r²SCAN+rVV10", "program": "VASP 6.6.1", "settings": {"functional": "TASK"}, "run_in": "TASK", "in_general": "Each meta-GGA is self-consistent on the ground state's structure and magnetic order, without spin–orbit coupling. In our tests against measured gaps, mean errors for s–p semiconductors and wide-gap insulators were: TASK +0.1 and −0.5 eV, mTASK +0.4 and +0.5, LAK −0.2 and −2.4, HLE17 −0.3 and −1.7, and r²SCAN −0.6 and −2.5. All were low for oxides with empty d shells, and TASK averaged −0.7 in oxides and fluorides. VASP gives the levels, and our own scripts find the band edges. Any check in GPAW calls Libxc through a wrapper of our own for LAK and HLE17, and makes some of its PAW files afresh.", "caveats": ["With Tl, Pb or Bi, TASK's gaps lay 0.9 eV over the measured ones on average in our 15 tests, partly for want of spin–orbit coupling."]}, "notes": ["With Tl, Pb or Bi, TASK's gaps lay 0.9 eV over the measured ones on average in our 15 tests, partly for want of spin–orbit coupling."], "structure": {"cell": {"a": 4.522, "c": 23.504}, "sites": [["Tl", "3a", 0, 0, 0], ["Bi", "3b", 0, 0, 0.5], ["Te", "6c", 0, 0, 0.242]], "relaxed_in": "r²SCAN+rVV10", "starting_structure": "a calculated one from the Materials Project"}, "values": {"band_gap_in_TASK_in_eV": 1.07, "excess_of_the_least_direct_gap_over_the_band_gap_in_TASK_in_eV": 0}, "notes_on_the_results": {"notes": ["Band gap in TASK, by VASP, on the structure that r²SCAN+rVV10 gave: 1.07 eV, direct, at Γ.", "Band gap in r²SCAN+rVV10 itself, by our DFT code in the ground state: 0.55 eV, direct, at Γ."]}, "run_times": {"this_calculation": ["VASP, TASK ground state and band-edge search (4 atoms, 196 k-points): 86 s on 16 vCPUs (Intel Xeon)."]}}